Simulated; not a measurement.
{"formula": "C18H16MnN5O4", "space_group": "P-1", "property": "magnetic ground state among collinear orders", "method": {"name": "r²SCAN+rVV10", "program": "dft", "known_error": "On insulators without a U in our tests, it told rightly whether a magnet has a net moment or is an antiferromagnet in 124 of 135, missed measured ordered moments by 0.4 μB on average, and gave an order to 9 of 22 that really have none. Its competing phases and elements may have used any of our builds. Put on one zero, their energies agreed within 0.13 meV per atom in nine of ten, but about one magnetic run in fifty ended in another state."}, "notes": ["The moments are spins alone, and a site's is that within a sphere whose radius is about 0.4 of its atom's shortest bond.", "r²SCAN makes azides too stable beside N₂. So an azide can seem stable though the real one would release energy by giving off N₂.", "Without a U, the gap in r²SCAN+rVV10 of a compound with moments on an open d shell can be several times too narrow."], "caution": "Some of these results are doubtful; see the notes after them.", "values": {"magnetic_order": "antiferromagnetic", "kind_of_order_is_decided_in_this_method": true, "net_moment_μB_per_formula_unit": 0.0, "site_moments_μB": {"Mn": [3.15, -3.15]}, "list_of_orders": [{"order": "the ground state's order (spins opposed in all of the Mn–Mn pairs at 6.22 Å, all at 6.48 Å and all at 11.74 Å)", "energy_meV_per_magnetic_atom": -20}, {"order": "spins opposed in all of the Mn–Mn pairs at 6.22 Å, all at 6.48 Å and none at 11.74 Å", "energy_meV_per_magnetic_atom": -20}, {"order": "spins opposed in none of the Mn–Mn pairs at 6.22 Å, all at 6.48 Å and all at 11.74 Å", "energy_meV_per_magnetic_atom": -20}, {"order": "spins opposed in none of the Mn–Mn pairs at 6.22 Å, all at 6.48 Å and none at 11.74 Å", "energy_meV_per_magnetic_atom": -20}, {"order": "parallel spins", "energy_meV_per_magnetic_atom": 0}]}, "structure": {"cell": {"a": 6.226, "b": 6.582, "c": 11.727, "alpha": 79.23, "beta": 82.77, "gamma": 60.38}, "sites": [["Mn", "1a", 0, 0, 0], ["C", "2i", 0.018, 0.9569, 0.7533], ["C", "2i", 0.1428, 0.0946, 0.7168], ["C", "2i", 0.1814, 0.158, 0.5979], ["C", "2i", 0.1542, 0.2525, 0.1407], ["C", "2i", 0.1719, 0.2484, 0.2702], ["C", "2i", 0.2376, 0.1567, 0.801], ["C", "2i", 0.3122, 0.2789, 0.5611], ["C", "2i", 0.3731, 0.2776, 0.761], ["C", "2i", 0.4093, 0.3366, 0.6436], ["O", "2i", 0.0394, 0.1233, 0.3283], ["O", "2i", 0.2124, 0.1025, 0.9133], ["N", "1e", 0.5, 0.5, 0], ["N", "2i", 0.0421, 0.1018, 0.1408], ["N", "2i", 0.3266, 0.6272, 0.0529], ["H", "2i", 0.0358, 0.4293, 0.0964], ["H", "2i", 0.1077, 0.1093, 0.5351], ["H", "2i", 0.0795, 0.4223, 0.2972], ["H", "2i", 0.3409, 0.3257, 0.4692], ["H", "2i", 0.3333, 0.1805, 0.0942], ["H", "2i", 0.36, 0.1476, 0.3002], ["H", "2i", 0.4513, 0.319, 0.8252], ["H", "2i", 0.5155, 0.4285, 0.6155]], "relaxed_in": "r²SCAN+rVV10", "starting_structure": "a measured one from the Crystallography Open Database"}, "ground_state": {"method": "r²SCAN+rVV10", "program": "dft", "energy_above_hull_meV_per_atom": 254}, "notes_on_the_results": {"notes": ["By their coarse meshes of k-points, the list's energies can be several meV off.", "Its volume ends 6% smaller than in the measured structure from which it began. The calculation leaves out thermal and zero-point expansion.", "Spins are opposed in all of the Mn–Mn pairs at 6.23 Å and in all at 6.45 Å. The spins form alternating (101) layers, 5.0 Å apart. With its spins parallel, the net moment is 4.00 μB per formula unit, which counts the spin outside the spheres too.", "This is the lowest state found from eight collinear starts. The list's distances and energies, per Mn, are from rougher runs with fewer k-points, on the structure relaxed from parallel spins. With the two compared states relaxed and with the full k-points, this state lies 21 meV per Mn below parallel spins. The list leaves out further states, from −0.2 up.", "Other spin states of Mn were relaxed from the one that is given, of a net 4 μB per Mn, with any net moment held. They kept its symmetry, so another distortion could lower them. The state of 2 μB lies 681 meV per Mn higher. Removing the spin costs 2.4 eV with no atom moved, so that wasn't relaxed."]}}